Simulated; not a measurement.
{"material": "amorphous SiO₂/largely crystalline HfO₂ with an oxide layer of 75% P and 25% Nd", "family": "dipole layers between amorphous silica and largely crystalline hafnia", "design": {"dopant": "P", "codopant": "Nd", "share": 25}, "added_cations_1e14_per_cm2": {"Nd": 1.81, "P": 5.44}, "method": "Learned potentials made this structure. NEP89 quenched the two films, and PET-MAD relaxed them, and then, with every mass set to 25 u, melted the middle of the stack at 5000 K, held it at 3200 K for 4.5 ps, cooled it to 1400 K in 9 ps and then to 100 K, and relaxed it. r²SCAN in our DFT code at 500 eV (PAW, Γ point, dipole correction) then relaxed it for up to 12 steps, towards 0.12 eV/Å. Atoms tagged 0 stayed where the potentials put them, and those tagged 2 moved as one body. The undoped stacks' and crystalline oxides' values were calculated beforehand in our DFT code, with the same PAW files. A threshold shift is the vacuum step of a blank, which is the same stack with a layer of HfO₂, less this stack's. The learned potential is poor for open 4f shells, so it melted La in place of Nd, and only the DFT relaxation tells the two apart. There Nd is trivalent, with its 4f electrons held in the core, so their levels are left out of the gap. In trials with P alone, no chain of bonds joined the silica to the hafnia in 3 of 16 cells. The shift of such a cell is that of two separate faces with the oxide between them, and not of a bonded gate stack.", "check_against_measurements": "This method missed its check: for six elements, differences between mean shifts were 0.32 V off, where 0.25 was allowed and predicting no change gives 0.44. That supports a large change's direction, and not its size. The other quantities are unchecked. No measured shift was compared for Nd. No measured shift was compared for P.", "limits": "There is no silicon channel, gate metal or fixed charge, and the layer was put at the interface by hand. The potentials have no explicit long-range electrostatics. PET-MAD's energies favour large dipoles more than r²SCAN's do, so it probably exaggerates differences between layers. The slab's free faces can set its gap. The melt's height is fixed by an assumed volume for each oxide, which the added thickness mostly repeats.", "note": "This is one small glass. Its step scatters from glass to glass by 0.6 to 1.2 V, depending on the layer, so only the mean of many is a prediction. A state's shares are as our DFT code divides it among the atoms, and another division would give other shares.", "caution": "Some of these results are doubtful; see the notes after them.", "zero_of_the_shifts": "The blank only adds HfO₂ to HfO₂, which should shift nothing, yet its vacuum step lies 0.26 ± 0.05 V from that of the stack with no layer, for an unknown cause. So the zero of these shifts is unsure by about that much, and those from the blank were mostly more negative than the measured ones.", "threshold_shift_of_all_cells_V": {"mean": -0.706, "standard_error": 0.099, "cells": 126, "mean_from_the_stack_with_no_layer": -0.432}, "r2SCAN": {"vacuum_step_hafnia_less_silica_eV": -0.317, "slab_gap_eV": 4.493, "highest_filled_state_shares": {"Si": 0.0, "O": 0.95, "Hf": 0.05, "P": 0.0, "Nd": 0.0}, "lowest_empty_state_shares": {"Si": 0.0, "O": 0.44, "Hf": 0.55, "P": 0.0, "Nd": 0.0}, "threshold_shift_V": -1.223, "largest_force_left_eV_per_angstrom": 0.1, "dopants": {"Nd": {"effective_coordination_number": 6.08, "oxygen_bond_angstrom": 2.437, "share_of_its_oxygens_on_Si": 0.14, "share_of_its_oxygens_on_Hf": 0.36}, "P": {"effective_coordination_number": 3.88, "oxygen_bond_angstrom": 1.539, "share_of_its_oxygens_on_Si": 0.09, "share_of_its_oxygens_on_Hf": 0.5}}, "Si_O_Si_bridges": 47, "oxygens_on_one_Si": 2, "O_O_bonds": 0}, "structure_from_the_learned_potentials": {"cell_angstrom": [10.5, 10.5, 31.0], "elements": "Si O Si O O O O Si Si Si O Si Si O O O O O Si O O O Si Si O O Si O O Si Si O Si O O O O O Si O O Si O O O O O Si Si O O O O Si Si O O O O O O Si Si O O O O Si O Si O O O Hf Hf O Hf Hf O Hf Hf O O O O O O O O O Hf Hf Hf O O O O O O O Hf Hf Hf Hf O O O O Hf O O O Hf O O Hf O O O O O Hf O O O O O Hf O O O O Hf O Hf Hf Hf Hf O O O O O Hf P O O O O O O P O O P Nd O O P O P P O O Nd O O O O O", "tags": "11111001000011011001110101010110000100111000010100101100000111001011101122211121121121111122211112121112121211111212221211212212111211111211122111111111111111111111111111", "positions_angstrom": [[6.234, 7.022, 9.842], [3.488, 9.92, 16.864], [1.625, 4.301, 10.878], [3.245, 1.756, 12.386], [7.26, 0.45, 10.195], [4.228, 0.771, 6.342], [3.615, 0.023, 8.696], [10.469, 6.779, 10.476], [8.544, 1.323, 6.458], [1.654, 8.799, 6.962], [7.317, 7.693, 6.439], [6.32, 3.353, 6.494], [7.822, 6.19, 12.124], [7.201, 3.102, 10.681], [10.498, 6.438, 8.883], [6.467, 6.329, 11.279], [8.973, 6.618, 11.068], [3.289, 8.769, 6.793], [4.272, 9.977, 7.311], [6.436, 8.598, 10.135], [0.936, 0.254, 12.316], [8.134, 7.944, 16.965], [1.027, 1.058, 6.173], [5.956, 3.074, 9.552], [3.034, 5.487, 8.359], [4.785, 2.182, 10.212], [7.544, 6.204, 7.082], [0.547, 8.258, 10.891], [8.376, 9.32, 8.322], [4.711, 1.626, 11.725], [7.189, 3.201, 12.354], [3.107, 3.1, 7.468], [0.102, 6.146, 7.303], [7.594, 2.522, 5.909], [7.888, 10.376, 6.042], [6.627, 3.633, 15.205], [9.104, 5.886, 6.775], [1.35, 9.315, 8.504], [1.768, 1.525, 11.753], [9.75, 10.458, 10.308], [0.793, 5.622, 11.252], [2.081, 4.222, 8.003], [1.308, 1.248, 7.779], [0.946, 4.78, 6.996], [2.177, 1.953, 5.395], [1.195, 3.054, 11.846], [8.712, 1.345, 8.102], [6.45, 9.869, 11.112], [7.343, 9.203, 7.042], [6.665, 4.953, 6.501], [5.673, 2.597, 12.66], [1.139, 9.95, 5.915], [5.074, 0.06, 11.588], [4.011, 5.438, 9.641], [8.544, 0.18, 9.226], [5.803, 9.532, 7.434], [6.145, 2.661, 7.972], [0.892, 7.412, 6.654], [7.179, 6.339, 8.66], [7.752, 4.683, 12.659], [1.343, 3.771, 9.375], [10.48, 9.657, 11.537], [2.012, 0.276, 8.89], [4.918, 3.121, 5.657], [3.196, 4.798, 10.918], [10.025, 1.533, 5.813], [1.908, 1.073, 10.233], [8.203, 8.775, 13.427], [5.341, 4.554, 9.451], [3.613, 2.255, 6.168], [4.622, 6.93, 9.647], [7.105, 9.542, 12.55], [2.032, 9.549, 23.756], [9.038, 7.877, 24.886], [0.298, 5.441, 23.278], [0.339, 8.754, 21.624], [9.044, 2.532, 22.552], [1.894, 2.194, 18.704], [9.047, 4.451, 23.784], [3.755, 5.412, 19.288], [5.736, 7.823, 21.116], [7.288, 6.632, 25.014], [5.704, 1.652, 20.713], [7.334, 1.085, 22.522], [5.536, 1.485, 24.461], [3.71, 1.314, 19.018], [7.537, 6.19, 21.326], [7.313, 8.044, 19.382], [2.397, 6.882, 16.107], [10.486, 2.931, 17.314], [3.779, 0.15, 24.293], [7.28, 0.149, 24.305], [5.535, 7.886, 24.88], [2.035, 9.557, 19.907], [5.137, 3.893, 19.251], [4.418, 5.668, 15.266], [3.811, 0.916, 22.442], [3.79, 9.072, 25.596], [0.311, 0.958, 18.747], [9.038, 1.481, 24.477], [0.275, 0.144, 20.659], [5.679, 2.017, 18.67], [3.751, 0.046, 20.619], [3.798, 5.444, 23.277], [3.804, 8.548, 21.472], [2.037, 1.485, 24.459], [1.942, 6.802, 19.211], [2.027, 6.978, 23.08], [7.117, 4.704, 19.803], [3.805, 3.456, 22.274], [1.915, 1.616, 20.749], [8.113, 2.449, 13.558], [2.025, 2.562, 22.668], [5.548, 4.458, 23.773], [9.01, 1.62, 20.614], [0.277, 0.147, 24.304], [5.529, 6.977, 23.074], [3.788, 6.63, 25.017], [8.285, 1.86, 16.047], [0.284, 9.067, 25.605], [7.198, 0.623, 18.668], [7.354, 0.116, 20.655], [7.278, 9.07, 25.605], [0.268, 6.2, 21.243], [2.047, 4.455, 23.775], [0.288, 6.626, 25.023], [7.234, 3.642, 21.956], [7.303, 5.442, 23.276], [0.301, 3.542, 22.234], [9.144, 4.468, 19.866], [10.396, 8.435, 15.948], [5.537, 9.55, 23.744], [8.877, 1.612, 18.064], [9.107, 9.652, 20.137], [0.248, 5.339, 19.304], [9.048, 7.811, 21.156], [5.554, 2.528, 22.637], [2.034, 7.881, 24.885], [7.455, 3.091, 18.49], [1.865, 4.083, 19.376], [0.205, 1.018, 22.506], [9.041, 6.974, 23.078], [9.032, 9.545, 23.759], [2.019, 7.647, 21.121], [0.056, 4.09, 16.259], [7.537, 5.874, 18.139], [5.023, 1.535, 16.79], [5.517, 9.683, 20.188], [2.569, 1.806, 16.765], [5.487, 6.201, 19.981], [9.544, 7.188, 18.986], [8.092, 7.253, 18.369], [8.202, 9.307, 14.973], [9.186, 4.048, 15.372], [7.964, 2.998, 15.094], [1.739, 8.521, 17.503], [4.291, 6.771, 17.709], [1.211, 3.945, 15.309], [3.72, 0.802, 16.303], [3.259, 4.674, 17.182], [3.621, 6.062, 16.5], [9.064, 9.039, 16.248], [7.376, 8.847, 21.813], [9.603, 9.156, 12.777], [3.697, 3.424, 15.047], [0.028, 5.343, 17.146], [9.174, 10.233, 17.133], [7.929, 7.185, 13.396], [3.747, 0.979, 14.802], [3.31, 5.882, 21.274]]}, "structure_after_r2SCAN": {"cell_angstrom": [10.5, 10.5, 31.0], "elements": "Si O Si O O O O Si Si Si O Si Si O O O O O Si O O O Si Si O O Si O O Si Si O Si O O O O O Si O O Si O O O O O Si Si O O O O Si Si O O O O O O Si Si O O O O Si O Si O O O Hf Hf O Hf Hf O Hf Hf O O O O O O O O O Hf Hf Hf O O O O O O O Hf Hf Hf Hf O O O O Hf O O O Hf O O Hf O O O O O Hf O O O O O Hf O O O O Hf O Hf Hf Hf Hf O O O O O Hf P O O O O O O P O O P Nd O O P O P P O O Nd O O O O O", "tags": "11111001000011011001110101010110000100111000010100101100000111001011101122211121121121111122211112121112121211111212221211212212111211111211122111111111111111111111111111", "positions_angstrom": [[6.227, 6.946, 9.859], [3.505, 9.126, 16.286], [1.623, 4.267, 10.873], [3.22, 1.748, 12.348], [7.296, 0.361, 10.263], [4.228, 0.771, 6.342], [3.615, 0.023, 8.696], [10.452, 6.722, 10.482], [8.544, 1.323, 6.458], [1.654, 8.799, 6.962], [7.317, 7.693, 6.439], [6.32, 3.353, 6.494], [7.816, 5.972, 12.074], [7.163, 3.011, 10.606], [10.498, 6.438, 8.883], [6.457, 6.168, 11.248], [8.964, 6.408, 11.016], [3.289, 8.769, 6.793], [4.272, 9.977, 7.311], [6.488, 8.508, 10.129], [0.88, 0.212, 12.308], [8.356, 7.18, 16.518], [1.027, 1.058, 6.173], [5.908, 3.065, 9.529], [3.034, 5.487, 8.359], [4.711, 2.183, 10.152], [7.544, 6.204, 7.082], [0.47, 8.22, 10.884], [8.376, 9.32, 8.322], [4.658, 1.52, 11.616], [7.203, 2.99, 12.274], [3.107, 3.1, 7.468], [0.102, 6.146, 7.303], [7.594, 2.522, 5.909], [7.888, 10.376, 6.042], [6.841, 2.955, 15.076], [9.104, 5.886, 6.775], [1.35, 9.315, 8.504], [1.708, 1.492, 11.76], [9.814, 10.493, 10.224], [0.84, 5.612, 11.242], [2.081, 4.222, 8.003], [1.308, 1.248, 7.779], [0.946, 4.78, 6.996], [2.177, 1.953, 5.395], [1.146, 3.017, 11.807], [8.712, 1.345, 8.102], [6.405, 9.772, 11.105], [7.343, 9.203, 7.042], [6.665, 4.953, 6.501], [5.665, 2.403, 12.591], [1.139, 9.95, 5.915], [4.98, -0.035, 11.402], [3.996, 5.424, 9.652], [8.544, 0.18, 9.226], [5.803, 9.532, 7.434], [6.145, 2.661, 7.972], [0.892, 7.412, 6.654], [7.179, 6.339, 8.66], [7.737, 4.47, 12.644], [1.338, 3.755, 9.361], [10.424, 9.643, 11.484], [2.012, 0.276, 8.89], [4.918, 3.121, 5.657], [3.201, 4.734, 10.904], [10.025, 1.533, 5.813], [1.925, 1.04, 10.249], [8.091, 8.614, 13.318], [5.325, 4.551, 9.409], [3.613, 2.255, 6.168], [4.608, 6.912, 9.69], [6.874, 9.373, 12.598], [2.216, 8.627, 23.221], [9.222, 6.956, 24.351], [0.482, 4.519, 22.743], [0.545, 7.856, 21.111], [9.224, 1.635, 22.021], [2.143, 1.364, 18.23], [9.231, 3.529, 23.248], [3.945, 4.595, 18.725], [5.917, 6.925, 20.598], [7.472, 5.71, 24.479], [5.848, 0.746, 20.188], [7.531, 0.185, 21.984], [5.72, 0.563, 23.925], [3.906, 0.385, 18.477], [7.703, 5.299, 20.808], [7.548, 7.172, 18.919], [2.59, 6.148, 15.516], [10.729, 2.236, 16.946], [3.963, -0.772, 23.758], [7.464, -0.773, 23.77], [5.719, 6.964, 24.344], [2.216, 8.661, 19.355], [5.266, 3.026, 18.695], [4.621, 4.914, 14.733], [4.017, 0.012, 21.928], [3.974, 8.15, 25.061], [0.582, 0.17, 18.292], [9.222, 0.559, 23.941], [0.507, -0.756, 20.138], [5.844, 1.144, 18.145], [3.948, -0.848, 20.095], [3.982, 4.522, 22.741], [3.983, 7.68, 20.962], [2.221, 0.563, 23.923], [2.126, 5.953, 18.677], [2.211, 6.057, 22.544], [7.276, 3.863, 19.257], [3.99, 2.554, 21.747], [2.161, 0.711, 20.266], [8.208, 2.048, 13.211], [2.215, 1.656, 22.157], [5.732, 3.536, 23.238], [9.182, 0.79, 20.016], [0.461, -0.775, 23.768], [5.713, 6.056, 22.539], [3.972, 5.708, 24.482], [8.572, 1.132, 15.639], [0.468, 8.145, 25.07], [7.385, -0.198, 18.169], [7.509, -0.784, 20.131], [7.462, 8.148, 25.07], [0.475, 5.294, 20.722], [2.231, 3.533, 23.24], [0.472, 5.705, 24.488], [7.41, 2.739, 21.416], [7.487, 4.52, 22.741], [0.485, 2.63, 21.696], [9.321, 3.609, 19.31], [10.519, 7.822, 15.437], [5.721, 8.628, 23.209], [9.108, 0.871, 17.764], [9.297, 8.802, 19.701], [0.462, 4.447, 18.802], [9.23, 6.939, 20.658], [5.731, 1.616, 22.115], [2.218, 6.959, 24.35], [7.595, 2.259, 18.011], [2.126, 3.245, 18.896], [0.365, 0.114, 21.967], [9.225, 6.052, 22.543], [9.216, 8.623, 23.224], [2.212, 6.758, 20.596], [0.314, 3.35, 15.84], [7.768, 5.043, 17.596], [5.196, 0.649, 16.253], [5.707, 8.776, 19.651], [2.786, 1.073, 16.263], [5.694, 5.358, 19.383], [9.774, 6.344, 18.492], [8.323, 6.408, 17.878], [8.24, 8.962, 14.89], [9.408, 3.372, 15.035], [8.171, 2.348, 14.832], [1.876, 7.659, 16.984], [4.449, 6.054, 17.162], [1.424, 3.132, 14.856], [3.853, -0.007, 15.757], [3.436, 3.964, 16.65], [3.813, 5.35, 15.94], [9.232, 8.393, 15.945], [7.538, 7.952, 21.311], [9.388, 9.179, 12.594], [3.935, 2.658, 14.713], [0.347, 4.641, 16.666], [9.463, 9.43, 16.984], [7.929, 7.014, 13.293], [3.896, 0.2, 14.268], [3.545, 5.013, 20.735]]}, "notes_on_the_results": {"known_limit": "Where our DFT code holds a lanthanide's 4f shell in the core, it uses pslibrary's PAW files with an added f projector. That projector was set by agreement with VASP, so a repeat in VASP isn't wholly independent. "}, "run_times": ["melt and quench of 2 cells with the learned potential PET-MAD, 64 runs (170 atoms): 2,519 to 5,143 s each on 4 vCPUs (AMD EPYC, Intel Xeon).", "r²SCAN relaxation in our DFT code, 127 runs (170 atoms): 147 to 1,183 s each on 16 vCPUs (AMD EPYC, Intel Xeon).", "HSE06 single point in our DFT code, 4 runs (170 atoms): 701 to 963 s each on 16 vCPUs (Intel Xeon).", "r²SCAN relaxation in our DFT code (170 atoms): 905 s on 16 vCPUs (Intel Xeon)."]}